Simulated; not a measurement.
{"material": "VNi₂Ga on InGaAs₂(110)", "family": "metallic compounds on III–V and II–VI semiconductors", "design": {"semiconductor": "InGaAs2", "face": "(110)", "contact": "VNi2Ga"}, "name": "VNi₂Ga on InGaAs₂(110)", "semiconductor": "InGaAs2", "semiconductor_face": "(110)", "contact": "VNi2Ga", "contact_structure": "relaxed from COD 1522462", "contact_space_group": "Fm-3m", "spin": "none, so any magnetic order is left out", "terminating_element": null, "segregated_element": null, "method": "Periodic cells of alternating semiconductor and contact, each with two interfaces and its own orientation of the contact, which takes the strain. The learned potential PET-MAD chose each cell's endings and arrangement. Our DFT code then relaxed all but the semiconductor's middle in r²SCAN (PAW, 480 eV). A barrier joins r²SCAN's Fermi level to the bulk's HSE06 band edges through the electrostatic potential in that middle, with spin–orbit coupling in the valence edge. It and the interface energy are means of the cell's two interfaces. The interface energy is against the bulk semiconductor and the strained contact, whose strain energy is the learned potential's, at the chemical potentials given, which are in the middle of any range that is left free, and against the pure element for any added atoms. That with no reservoir has each cell at the potentials that favour it least, of those that the two crystals allow with the difference between the two mixed elements held as given. A relaxation has settled once its forces are under 0.12 eV/Å and the next step promises under 0.03 eV, or once they are under 0.35 eV/Å and two steps have gained under 0.03 eV.", "check_against_measurements": {"summary": "This method failed its comparison with measurements on such contacts. Against 47 published barriers of cleanly laid contacts on III–V crystals, nearly all pure metals and two on an antimony-covered face, it was 0.30 eV off (root mean square), and 0.19 eV too low on average. The difference between two contacts on one crystal was 0.22 eV off, which is worse than the 0.17 eV of predicting none, though the difference between two semiconductors under one metal did beat that. These compounds, the ordered alloys and interface energies are unchecked. So these values are this method's, and aren't known to be a real contact's.", "properties": {}}, "notes": ["arsenic's chemical potential is against its layers as r²SCAN relaxed them, which lie much further apart than in grey arsenic", "every interface is clean and at 0 K; the search lets the outer 3 to 4 Å of each crystal mix, which for a reactive metal can take up most or all of the contact, as that may be only 11 Å thick", "the search is short and can miss the lowest arrangement, and the barriers have no image lowering or band bending", "the k-mesh is shifted to leave out the zone's centre, so states at a band's very edge aren't sampled; a negative barrier means that the Fermi level lies in the band, and its size is rough", "VASP supplied the band edges' small steps from the k-mesh to the true extrema, and the spin–orbit shift", "the two mixed elements' chemical potentials differ as the energies of formation of InAs and GaAs do, or as nearly as the contact allows", "InGaAs₂ is an ordered crystal, which stands for the alloy with equal parts"], "caution": "Some of these results are doubtful; see the notes after them.", "electron_barrier_eV": -0.25, "hole_barrier_eV": 0.76, "hse06_band_gap_eV": 0.52, "interface_energy_J_per_m2": 0.81, "interface_energy_with_no_reservoir_J_per_m2": 1.04, "values_are": "means over the cells", "cells_without_a_result": 0, "barrier_standard_error_eV": 0.12, "barrier_standard_error_is": "from the difference between a cell's two interfaces", "chemical_potentials_against_the_elements_eV": {"In": -0.36, "Ga": -0.49, "As": -0.36, "V": -0.36, "Ni": -0.18}, "cells": [{"contact_face": "(100)", "contact_strains_percent": [3.1, -3.5], "area_angstrom2": 98.4, "formula": "As53Ga53In25Ni60V24", "electron_barrier_eV": -0.26, "hole_barrier_eV": 0.78, "interface_energy_J_per_m2": 0.78, "k_mesh": [4, 2, 1], "largest_force_eV_per_angstrom": 0.091, "relaxation_settled": true, "thickest_mixed_layer_angstrom": 0.0, "contact_atoms": 108, "contact_atoms_over_3.6_angstrom_from_the_semiconductors": 65, "structure_from_the_learned_potential": {"lattice_angstrom": [[0.0, 5.92, 0.0], [-16.617, 0.0, 0.0], [4.653, 2.887, 39.923]], "species": ["Ni", "Ni", "Ni", "Ni", "Ni", "Ni", "Ni", "Ni", "Ni", "Ni", "Ni", "Ni", "Ga", "V", "V", "Ga", "V", "V", "V", "Ga", "V", "Ga", "Ga", "Ga", "Ni", "Ni", "Ni", "Ni", "Ni", "Ni", "Ni", "Ni", "Ni", "Ni", "Ni", "Ni", "As", "As", "As", "As", "Ga", "Ga", "As", "Ga", "Ga", "In", "As", "As", "In", "As", "As", "In", "In", "In", "Ga", "Ga", "Ga", "Ga", "As", "As", "As", "As", "As", "In", "As", "In", "As", "In", "As", "In", "Ga", "As", "Ga", "As", "Ga", "As", "Ga", "As", "As", "In", "As", "In", "As", "In", "As", "In", "Ga", "As", "Ga", "As", "Ga", "As", "Ga", "As", "As", "In", "As", "In", "As", "In", "As", "In", "Ga", "As", "Ga", "As", "Ga", "As", "Ga", "As", "As", "As", "As", "As", "In", "In", "In", "In", "Ga", "Ga", "Ga", "As", "As", "Ga", "As", "As", "In", "As", "In", "As", "As", "As", "In", "In", "Ga", "Ga", "As", "Ga", "Ga", "Ga", "As", "As", "As", "Ni", "Ni", "Ni", "Ni", "Ni", "Ni", "Ni", "Ni", "Ni", "Ni", "Ni", "Ni", "Ga", "V", "V", "Ga", "Ga", "V", "Ga", "Ga", "V", "Ga", "V", "V", "Ni", "Ni", "Ni", "Ni", "Ni", "Ni", "Ni", "Ni", "Ni", "Ni", "Ni", "Ni", "V", "V", "V", "V", "V", "V", "Ga", "Ga", "Ga", "Ga", "Ga", "Ga", "Ni", "Ni", "Ni", "Ni", "Ni", "Ni", "Ni", "Ni", "Ni", "Ni", "Ni", "Ni", "V", "V", "V", "V", "V", "V", "Ga", "Ga", "Ga", "Ga", "Ga", "Ga"], "cartesian_positions_angstrom": [[-4.636, 0.661, -16.253], [-4.636, 3.538, -16.066], [-15.81, 3.494, -16.061], [-15.792, 0.72, -16.146], [-12.947, 0.711, -16.13], [-12.937, 3.486, -16.026], [-1.901, 0.695, -16.188], [-10.194, 0.603, -16.11], [-1.909, 3.531, -16.041], [-10.203, 3.602, -15.954], [-7.444, 0.64, -16.145], [-7.412, 3.55, -15.962], [-5.98, 2.018, -14.745], [-8.866, 2.068, -14.667], [-14.409, 2.094, -14.674], [-14.36, 5.084, -14.788], [-5.999, 5.106, -14.689], [-0.534, 5.099, -14.728], [-3.238, 2.053, -14.672], [-3.343, 5.123, -14.722], [-11.634, 5.08, -14.629], [-8.75, 5.102, -14.638], [-11.553, 2.051, -14.584], [-0.571, 2.07, -14.534], [-15.757, 3.707, -13.407], [-15.761, 0.488, -13.342], [-13.035, 3.582, -13.334], [-13.07, 0.59, -13.294], [-7.367, 3.425, -13.28], [-1.943, 3.775, -13.277], [-7.41, 0.773, -13.154], [-1.921, 0.413, -13.162], [-10.209, 3.73, -13.202], [-10.195, 0.443, -13.118], [-4.586, 3.419, -13.16], [-4.55, 0.819, -12.999], [-6.04, 5.067, -12.119], [-14.638, 2.106, -12.033], [-8.917, 2.126, -11.933], [-2.83, 2.125, -11.888], [-0.365, 5.052, -11.813], [-11.859, 5.03, -11.795], [-6.012, 2.138, -11.751], [-8.806, 5.073, -11.64], [-3.311, 5.073, -11.625], [-11.788, 1.979, -11.504], [-0.055, 4.491, -9.42], [-12.441, 4.655, -9.355], [-14.511, 3.024, -9.445], [-4.038, 4.61, -9.258], [-8.434, 4.515, -9.254], [-6.214, 3.142, -9.239], [-2.12, 2.869, -9.275], [-10.493, 2.889, -9.177], [-16.587, 5.87, -7.304], [-12.5, 5.947, -7.251], [-8.301, 5.934, -7.239], [-4.124, 5.955, -7.208], [-14.556, 1.392, -7.358], [-6.215, 1.369, -7.305], [-2.031, 1.299, -7.243], [-10.393, 1.292, -7.184], [-12.462, 4.557, -5.193], [-14.54, 2.96, -5.193], [-8.308, 4.557, -5.193], [-10.385, 2.96, -5.193], [-4.154, 4.557, -5.193], [-6.231, 2.96, -5.193], [-16.617, 4.557, -5.193], [-2.077, 2.96, -5.193], [-12.462, 0.0, -3.116], [-14.54, 1.363, -3.116], [-8.308, 0.0, -3.116], [-10.385, 1.363, -3.116], [-4.154, 0.0, -3.116], [-6.231, 1.363, -3.116], [-16.617, 0.0, -3.116], [-2.077, 1.363, -3.116], [-12.462, 4.557, -1.038], [-14.54, 2.96, -1.038], [-8.308, 4.557, -1.038], [-10.385, 2.96, -1.038], [-4.154, 4.557, -1.038], [-6.231, 2.96, -1.038], [-16.617, 4.557, -1.038], [-2.077, 2.96, -1.038], [-12.462, 0.0, 1.038], [-14.54, 1.363, 1.038], [-8.308, 0.0, 1.038], [-10.385, 1.363, 1.038], [-4.154, 0.0, 1.038], [-6.231, 1.363, 1.038], [-16.617, 0.0, 1.038], [-2.077, 1.363, 1.038], [-12.462, 4.557, 3.116], [-14.54, 2.96, 3.116], [-8.308, 4.557, 3.116], [-10.385, 2.96, 3.116], [-4.154, 4.557, 3.116], [-6.231, 2.96, 3.116], [-16.617, 4.557, 3.116], [-2.077, 2.96, 3.116], [-12.462, 0.0, 5.193], [-14.54, 1.363, 5.193], [-8.308, 0.0, 5.193], [-10.385, 1.363, 5.193], [-4.154, 0.0, 5.193], [-6.231, 1.363, 5.193], [-16.617, 0.0, 5.193], [-2.077, 1.363, 5.193], [-4.161, 4.53, 7.222], [-16.571, 4.55, 7.276], [-8.348, 4.536, 7.274], [-12.472, 4.589, 7.336], [-2.052, 3.003, 7.213], [-6.251, 2.977, 7.228], [-10.436, 2.943, 7.295], [-14.507, 2.932, 7.306], [-4.129, 5.879, 9.266], [-8.321, 5.951, 9.297], [-0.013, 5.951, 9.319], [-2.09, 1.317, 9.212], [-6.215, 1.282, 9.244], [-12.485, 5.932, 9.458], [-10.39, 1.377, 9.437], [-14.561, 1.391, 9.464], [-6.281, 2.998, 11.139], [-4.084, 4.403, 11.221], [-1.979, 2.811, 11.291], [-0.129, 4.689, 11.432], [-8.238, 4.694, 11.424], [-12.473, 4.496, 11.522], [-10.285, 3.036, 11.479], [-14.692, 3.062, 11.514], [-4.137, 5.024, 13.586], [-1.262, 1.983, 13.67], [-6.973, 2.075, 13.66], [-1.015, 5.002, 13.766], [-7.358, 5.008, 13.738], [-12.465, 5.035, 13.925], [-4.116, 2.017, 13.942], [-15.046, 2.036, 13.997], [-10.04, 2.05, 13.966], [-5.712, 0.457, 14.895], [-5.667, 3.618, 15.058], [-2.664, 0.415, 15.055], [-2.719, 3.642, 15.148], [-8.344, 0.777, 15.104], [-8.303, 3.346, 15.212], [-16.598, 0.67, 15.263], [-0.008, 3.413, 15.301], [-13.829, 3.556, 15.377], [-13.831, 0.539, 15.34], [-11.122, 3.555, 15.391], [-11.135, 0.54, 15.341], [-4.226, 5.085, 16.5], [-4.183, 2.002, 16.55], [-6.974, 5.061, 16.525], [-9.622, 5.046, 16.532], [-12.467, 2.031, 16.713], [-1.372, 5.017, 16.569], [-1.492, 2.006, 16.63], [-15.279, 5.024, 16.629], [-12.476, 5.02, 16.656], [-6.869, 1.969, 16.667], [-15.204, 2.046, 16.698], [-9.715, 2.031, 16.692], [-2.85, 0.492, 18.054], [-2.865, 3.599, 17.89], [-5.543, 3.591, 17.884], [-8.284, 0.51, 18.128], [-8.274, 3.555, 17.946], [-5.545, 0.483, 18.122], [-0.06, 0.577, 18.077], [-11.017, 0.504, 18.094], [-0.057, 3.502, 17.99], [-11.02, 3.598, 18.028], [-13.878, 0.52, 18.128], [-13.875, 3.576, 18.082], [-1.464, 2.087, 19.468], [-15.287, 4.98, 19.521], [-6.914, 2.1, 19.482], [-4.185, 4.926, 19.533], [-12.445, 2.07, 19.483], [-9.661, 4.959, 19.548], [-15.278, 2.079, 19.475], [-12.439, 4.976, 19.526], [-4.184, 2.107, 19.41], [-1.44, 4.946, 19.478], [-9.656, 2.093, 19.474], [-6.914, 4.921, 19.529], [-0.065, 3.471, 20.98], [-13.854, 0.61, 20.834], [-5.531, 3.448, 21.045], [-2.826, 0.596, 20.839], [-11.066, 3.468, 20.997], [-8.282, 0.601, 20.887], [-13.852, 3.474, 20.939], [-11.049, 0.617, 20.874], [-2.817, 3.469, 21.022], [-0.073, 0.604, 20.85], [-8.292, 3.471, 21.048], [-5.538, 0.613, 20.854], [-1.424, 5.042, 22.322], [-15.24, 1.996, 22.355], [-6.898, 5.039, 22.363], [-4.168, 1.963, 22.41], [-12.487, 5.041, 22.311], [-9.703, 2.001, 22.408], [-15.244, 5.052, 22.295], [-12.478, 1.997, 22.393], [-4.178, 5.056, 22.4], [-1.419, 1.968, 22.41], [-9.696, 5.043, 22.359], [-6.935, 1.974, 22.447]]}, "structure_relaxed_in_r2scan": {"lattice_angstrom": [[0.0, 5.92, 0.0], [-16.617, 0.0, 0.0], [4.639, 2.898, 39.801]], "species": ["Ni", "Ni", "Ni", "Ni", "Ni", "Ni", "Ni", "Ni", "Ni", "Ni", "Ni", "Ni", "Ga", "V", "V", "Ga", "V", "V", "V", "Ga", "V", "Ga", "Ga", "Ga", "Ni", "Ni", "Ni", "Ni", "Ni", "Ni", "Ni", "Ni", "Ni", "Ni", "Ni", "Ni", "As", "As", "As", "As", "Ga", "Ga", "As", "Ga", "Ga", "In", "As", "As", "In", "As", "As", "In", "In", "In", "Ga", "Ga", "Ga", "Ga", "As", "As", "As", "As", "As", "In", "As", "In", "As", "In", "As", "In", "Ga", "As", "Ga", "As", "Ga", "As", "Ga", "As", "As", "In", "As", "In", "As", "In", "As", "In", "Ga", "As", "Ga", "As", "Ga", "As", "Ga", "As", "As", "In", "As", "In", "As", "In", "As", "In", "Ga", "As", "Ga", "As", "Ga", "As", "Ga", "As", "As", "As", "As", "As", "In", "In", "In", "In", "Ga", "Ga", "Ga", "As", "As", "Ga", "As", "As", "In", "As", "In", "As", "As", "As", "In", "In", "Ga", "Ga", "As", "Ga", "Ga", "Ga", "As", "As", "As", "Ni", "Ni", "Ni", "Ni", "Ni", "Ni", "Ni", "Ni", "Ni", "Ni", "Ni", "Ni", "Ga", "V", "V", "Ga", "Ga", "V", "Ga", "Ga", "V", "Ga", "V", "V", "Ni", "Ni", "Ni", "Ni", "Ni", "Ni", "Ni", "Ni", "Ni", "Ni", "Ni", "Ni", "V", "V", "V", "V", "V", "V", "Ga", "Ga", "Ga", "Ga", "Ga", "Ga", "Ni", "Ni", "Ni", "Ni", "Ni", "Ni", "Ni", "Ni", "Ni", "Ni", "Ni", "Ni", "V", "V", "V", "V", "V", "V", "Ga", "Ga", "Ga", "Ga", "Ga", "Ga"], "cartesian_positions_angstrom": [[-4.614, 0.653, -16.214], [-4.624, 3.54, -16.008], [-15.833, 3.533, -16.048], [-15.826, 0.658, -16.073], [-12.919, 0.657, -16.014], [-12.921, 3.52, -15.992], [-1.952, 0.667, -16.17], [-10.156, 0.597, -15.985], [-1.971, 3.547, -16.032], [-10.162, 3.587, -15.934], [-7.399, 0.633, -16.035], [-7.356, 3.538, -15.912], [-5.948, 2.02, -14.672], [-8.806, 2.082, -14.593], [-14.412, 2.096, -14.679], [-14.386, 5.055, -14.724], [-5.957, 5.089, -14.637], [-0.562, 5.068, -14.662], [-3.256, 2.056, -14.626], [-3.317, 5.125, -14.673], [-11.614, 5.04, -14.56], [-8.734, 5.065, -14.623], [-11.545, 2.075, -14.573], [-0.592, 2.076, -14.591], [-15.78, 3.639, -13.391], [-15.783, 0.548, -13.36], [-13.054, 3.554, -13.325], [-13.071, 0.603, -13.319], [-7.326, 3.534, -13.202], [-1.944, 3.689, -13.249], [-7.364, 0.648, -13.11], [-1.904, 0.496, -13.147], [-10.17, 3.66, -13.181], [-10.171, 0.495, -13.165], [-4.585, 3.486, -13.065], [-4.568, 0.74, -12.945], [-6.006, 5.067, -11.907], [-14.581, 2.084, -12.036], [-8.876, 2.09, -11.875], [-2.886, 2.109, -11.812], [-0.352, 5.059, -11.841], [-11.867, 5.018, -11.845], [-5.999, 2.122, -11.733], [-8.873, 5.068, -11.656], [-3.194, 5.084, -11.599], [-11.763, 1.95, -11.51], [-0.054, 4.491, -9.428], [-12.458, 4.7, -9.374], [-14.5, 3.022, -9.484], [-4.035, 4.608, -9.223], [-8.444, 4.501, -9.255], [-6.208, 3.128, -9.215], [-2.12, 2.864, -9.249], [-10.541, 2.906, -9.172], [-16.575, 5.859, -7.318], [-12.516, 5.956, -7.258], [-8.319, 5.929, -7.256], [-4.118, 5.952, -7.208], [-14.565, 1.412, -7.358], [-6.224, 1.351, -7.286], [-2.022, 1.289, -7.221], [-10.407, 1.296, -7.178], [-12.462, 4.557, -5.193], [-14.54, 2.96, -5.193], [-8.308, 4.557, -5.193], [-10.385, 2.96, -5.193], [-4.154, 4.557, -5.193], [-6.231, 2.96, -5.193], [-16.617, 4.557, -5.193], [-2.077, 2.96, -5.193], [-12.462, 0.0, -3.116], [-14.54, 1.363, -3.116], [-8.308, 0.0, -3.116], [-10.385, 1.363, -3.116], [-4.154, 0.0, -3.116], [-6.231, 1.363, -3.116], [-16.617, 0.0, -3.116], [-2.077, 1.363, -3.116], [-12.462, 4.557, -1.038], [-14.54, 2.96, -1.038], [-8.308, 4.557, -1.038], [-10.385, 2.96, -1.038], [-4.154, 4.557, -1.038], [-6.231, 2.96, -1.038], [-16.617, 4.557, -1.038], [-2.077, 2.96, -1.038], [-12.462, 0.0, 1.038], [-14.54, 1.363, 1.038], [-8.308, 0.0, 1.038], [-10.385, 1.363, 1.038], [-4.154, 0.0, 1.038], [-6.231, 1.363, 1.038], [-16.617, 0.0, 1.038], [-2.077, 1.363, 1.038], [-12.462, 4.557, 3.116], [-14.54, 2.96, 3.116], [-8.308, 4.557, 3.116], [-10.385, 2.96, 3.116], [-4.154, 4.557, 3.116], [-6.231, 2.96, 3.116], [-16.617, 4.557, 3.116], [-2.077, 2.96, 3.116], [-12.462, 0.0, 5.193], [-14.54, 1.363, 5.193], [-8.308, 0.0, 5.193], [-10.385, 1.363, 5.193], [-4.154, 0.0, 5.193], [-6.231, 1.363, 5.193], [-16.617, 0.0, 5.193], [-2.077, 1.363, 5.193], [-4.15, 4.536, 7.216], [-16.566, 4.553, 7.267], [-8.342, 4.539, 7.262], [-12.466, 4.596, 7.327], [-2.046, 2.998, 7.23], [-6.242, 2.979, 7.242], [-10.427, 2.94, 7.312], [-14.502, 2.933, 7.32], [-4.113, 5.883, 9.271], [-8.306, 5.946, 9.298], [-0.002, 5.943, 9.324], [-2.072, 1.321, 9.219], [-6.203, 1.278, 9.237], [-12.477, 5.934, 9.459], [-10.38, 1.377, 9.448], [-14.553, 1.396, 9.474], [-6.249, 2.974, 11.154], [-4.068, 4.402, 11.206], [-1.946, 2.807, 11.318], [-0.115, 4.706, 11.445], [-8.217, 4.676, 11.406], [-12.471, 4.503, 11.523], [-10.275, 3.026, 11.516], [-14.691, 3.048, 11.561], [-4.189, 5.035, 13.586], [-1.244, 1.979, 13.709], [-7.065, 2.042, 13.636], [-1.03, 5.01, 13.784], [-7.292, 5.018, 13.709], [-12.464, 5.038, 13.928], [-4.1, 1.988, 13.785], [-15.066, 2.019, 14.017], [-10.032, 2.031, 13.979], [-5.714, 0.558, 14.89], [-5.665, 3.505, 14.977], [-2.704, 0.448, 15.036], [-2.776, 3.61, 15.071], [-8.364, 0.702, 15.116], [-8.334, 3.401, 15.158], [-16.595, 0.632, 15.292], [0.029, 3.452, 15.288], [-13.833, 3.557, 15.363], [-13.831, 0.531, 15.349], [-11.115, 3.554, 15.366], [-11.121, 0.529, 15.342], [-4.259, 5.04, 16.421], [-4.208, 2.018, 16.471], [-6.962, 5.017, 16.457], [-9.638, 5.013, 16.55], [-12.456, 2.04, 16.68], [-1.399, 4.983, 16.49], [-1.501, 2.042, 16.574], [-15.26, 5.006, 16.646], [-12.466, 5.004, 16.646], [-6.908, 2.0, 16.616], [-15.211, 2.05, 16.668], [-9.703, 2.052, 16.656], [-2.886, 0.494, 17.901], [-2.915, 3.587, 17.844], [-5.559, 3.577, 17.863], [-8.244, 0.501, 18.021], [-8.228, 3.566, 17.941], [-5.563, 0.494, 17.986], [-0.115, 0.575, 17.978], [-11.007, 0.535, 18.033], [-0.09, 3.5, 17.962], [-11.024, 3.557, 18.022], [-13.848, 0.549, 18.069], [-13.844, 3.536, 18.076], [-1.497, 2.06, 19.379], [-15.291, 4.998, 19.415], [-6.908, 2.06, 19.453], [-4.201, 4.965, 19.45], [-12.43, 2.048, 19.439], [-9.649, 4.979, 19.472], [-15.299, 2.054, 19.411], [-12.414, 4.988, 19.478], [-4.201, 2.071, 19.356], [-1.488, 4.962, 19.38], [-9.63, 2.07, 19.436], [-6.909, 4.955, 19.498], [-0.105, 3.489, 20.846], [-13.853, 0.58, 20.751], [-5.522, 3.469, 20.967], [-2.842, 0.581, 20.811], [-11.046, 3.475, 20.94], [-8.291, 0.581, 20.894], [-13.869, 3.498, 20.826], [-11.018, 0.6, 20.857], [-2.822, 3.487, 20.935], [-0.126, 0.586, 20.738], [-8.301, 3.49, 20.99], [-5.53, 0.594, 20.859], [-1.418, 5.028, 22.248], [-15.277, 2.002, 22.235], [-6.899, 5.003, 22.354], [-4.155, 2.002, 22.338], [-12.506, 5.018, 22.274], [-9.704, 2.02, 22.354], [-15.275, 5.054, 22.184], [-12.517, 2.006, 22.292], [-4.161, 5.031, 22.363], [-1.417, 1.985, 22.324], [-9.705, 5.015, 22.338], [-6.917, 2.005, 22.387]]}}, {"contact_face": "(110)", "contact_strains_percent": [3.1, 2.3], "area_angstrom2": 49.2, "formula": "As24Ga25In11Ni29V14", "electron_barrier_eV": -0.14, "hole_barrier_eV": 0.65, "interface_energy_J_per_m2": 0.7, "rough_electron_barriers_at_the_semiconductors_upper_and_lower_faces_from_the_field_in_its_middle_eV": [0.33, -0.61], "k_mesh": [4, 4, 1], "largest_force_eV_per_angstrom": 0.06, "relaxation_settled": true, "thickest_mixed_layer_angstrom": 1.2, "contact_atoms": 56, "contact_atoms_over_3.6_angstrom_from_the_semiconductors": 36, "structure_from_the_learned_potential": {"lattice_angstrom": [[4.154, 5.92, 0.0], [-4.154, 5.92, 0.0], [2.062, -2.858, 38.115]], "species": ["V", "V", "Ni", "Ni", "Ni", "Ni", "Ga", "Ga", "Ni", "Ni", "Ga", "Ga", "Ni", "Ni", "V", "V", "As", "As", "Ga", "Ga", "As", "As", "In", "In", "Ga", "Ga", "As", "As", "As", "In", "As", "In", "Ga", "As", "Ga", "As", "As", "In", "As", "In", "Ga", "As", "Ga", "As", "As", "In", "As", "In", "Ga", "As", "Ga", "As", "As", "As", "In", "In", "Ga", "Ga", "As", "As", "Ni", "As", "As", "In", "V", "Ga", "V", "Ni", "Ni", "Ni", "Ni", "Ni", "Ni", "Ni", "Ni", "Ga", "Ga", "V", "V", "Ni", "Ni", "V", "V", "Ga", "Ga", "Ni", "Ni", "Ni", "Ni", "V", "V", "Ga", "Ga", "Ni", "Ni", "Ni", "Ni", "V", "V", "Ga", "Ga", "Ni", "Ni"], "cartesian_positions_angstrom": [[-2.061, 4.389, -15.444], [2.095, 4.389, -15.444], [0.014, 11.851, -15.418], [0.014, 2.72, -15.398], [0.014, 8.649, -15.394], [0.014, 5.925, -15.384], [-2.063, 7.274, -15.346], [2.091, 7.274, -15.346], [-2.048, 8.92, -13.567], [2.095, 8.92, -13.566], [0.022, 10.229, -13.537], [0.022, 4.281, -13.526], [-2.044, 5.676, -13.411], [2.088, 5.676, -13.411], [0.018, 7.297, -13.302], [0.018, 1.366, -13.305], [-2.066, 7.541, -11.706], [2.088, 7.541, -11.705], [0.007, 5.72, -11.406], [0.006, 11.645, -11.401], [0.008, 10.461, -9.312], [0.008, 4.542, -9.313], [-2.07, 8.855, -9.387], [2.085, 8.856, -9.386], [0.003, 11.853, -7.23], [0.003, 5.932, -7.23], [-2.073, 7.284, -7.301], [2.081, 7.284, -7.301], [0.0, 10.478, -5.193], [-2.077, 8.88, -5.193], [0.0, 4.557, -5.193], [-2.077, 2.96, -5.193], [-4.154, 5.92, -3.116], [-2.077, 7.283, -3.116], [0.0, 5.92, -3.116], [2.077, 7.283, -3.116], [0.0, 10.478, -1.038], [-2.077, 8.88, -1.038], [0.0, 4.557, -1.038], [-2.077, 2.96, -1.038], [-4.154, 5.92, 1.038], [-2.077, 7.283, 1.038], [0.0, 5.92, 1.038], [2.077, 7.283, 1.038], [0.0, 10.478, 3.116], [-2.077, 8.88, 3.116], [0.0, 4.557, 3.116], [-2.077, 2.96, 3.116], [-4.154, 5.92, 5.193], [-2.077, 7.283, 5.193], [0.0, 5.92, 5.193], [2.077, 7.283, 5.193], [-0.004, 4.51, 7.204], [-0.001, 10.43, 7.205], [-2.08, 8.848, 7.339], [2.074, 8.825, 7.344], [-0.014, 11.869, 9.164], [0.013, 5.947, 9.163], [-2.076, 7.246, 9.472], [2.077, 7.312, 9.504], [2.077, 9.004, 11.116], [0.041, 10.37, 11.211], [-0.047, 4.451, 11.211], [-2.082, 7.44, 12.179], [2.075, 4.468, 12.671], [2.075, 7.302, 12.783], [-2.082, 4.525, 12.89], [-0.088, 2.836, 12.971], [0.08, 8.752, 12.97], [-0.006, 5.993, 13.032], [0.002, 11.914, 13.033], [-2.078, 8.867, 14.529], [-2.079, 6.112, 14.674], [2.078, 5.796, 14.742], [2.076, 8.889, 14.759], [-0.011, 4.419, 14.851], [0.008, 10.338, 14.85], [-0.025, 1.503, 14.89], [0.019, 7.422, 14.891], [-0.067, 2.991, 16.863], [0.07, 8.91, 16.862], [2.076, 4.403, 16.771], [-2.078, 4.496, 16.765], [2.078, 7.358, 16.751], [-2.077, 7.477, 16.718], [-0.003, 5.903, 16.839], [0.002, 11.823, 16.837], [2.079, 5.943, 18.751], [-2.075, 6.01, 18.712], [-0.002, 1.486, 18.781], [0.001, 7.406, 18.781], [-0.007, 4.461, 18.789], [0.008, 10.381, 18.788], [2.078, 8.84, 18.734], [-2.077, 8.845, 18.762], [-0.007, 3.002, 20.742], [0.011, 8.922, 20.741], [2.076, 4.44, 20.7], [-2.078, 4.462, 20.677], [2.078, 7.399, 20.778], [-2.076, 7.399, 20.79], [0.009, 5.906, 20.788], [-0.01, 11.826, 20.787]]}, "structure_relaxed_in_r2scan": {"lattice_angstrom": [[4.154, 5.92, 0.0], [-4.154, 5.92, 0.0], [2.054, -2.89, 38.126]], "species": ["V", "V", "Ni", "Ni", "Ni", "Ni", "Ga", "Ga", "Ni", "Ni", "Ga", "Ga", "Ni", "Ni", "V", "V", "As", "As", "Ga", "Ga", "As", "As", "In", "In", "Ga", "Ga", "As", "As", "As", "In", "As", "In", "Ga", "As", "Ga", "As", "As", "In", "As", "In", "Ga", "As", "Ga", "As", "As", "In", "As", "In", "Ga", "As", "Ga", "As", "As", "As", "In", "In", "Ga", "Ga", "As", "As", "Ni", "As", "As", "In", "V", "Ga", "V", "Ni", "Ni", "Ni", "Ni", "Ni", "Ni", "Ni", "Ni", "Ga", "Ga", "V", "V", "Ni", "Ni", "V", "V", "Ga", "Ga", "Ni", "Ni", "Ni", "Ni", "V", "V", "Ga", "Ga", "Ni", "Ni", "Ni", "Ni", "V", "V", "Ga", "Ga", "Ni", "Ni"], "cartesian_positions_angstrom": [[-2.059, 4.434, -15.427], [2.099, 4.434, -15.426], [0.016, 11.85, -15.484], [0.014, 2.706, -15.377], [0.015, 8.648, -15.358], [0.015, 5.92, -15.442], [-2.06, 7.285, -15.342], [2.092, 7.284, -15.341], [-2.042, 8.95, -13.571], [2.09, 8.95, -13.572], [0.024, 10.283, -13.57], [0.024, 4.311, -13.568], [-2.024, 5.705, -13.331], [2.073, 5.704, -13.328], [0.018, 7.28, -13.322], [0.018, 1.336, -13.316], [-2.059, 7.564, -11.724], [2.088, 7.565, -11.724], [0.008, 5.727, -11.394], [0.005, 11.667, -11.374], [0.008, 10.447, -9.289], [0.009, 4.527, -9.294], [-2.068, 8.821, -9.397], [2.086, 8.823, -9.397], [0.004, 11.841, -7.235], [0.004, 5.92, -7.237], [-2.073, 7.274, -7.283], [2.081, 7.274, -7.284], [0.0, 10.478, -5.193], [-2.077, 8.88, -5.193], [0.0, 4.557, -5.193], [-2.077, 2.96, -5.193], [-4.154, 5.92, -3.116], [-2.077, 7.283, -3.116], [0.0, 5.92, -3.116], [2.077, 7.283, -3.116], [0.0, 10.478, -1.038], [-2.077, 8.88, -1.038], [0.0, 4.557, -1.038], [-2.077, 2.96, -1.038], [-4.154, 5.92, 1.038], [-2.077, 7.283, 1.038], [0.0, 5.92, 1.038], [2.077, 7.283, 1.038], [0.0, 10.478, 3.116], [-2.077, 8.88, 3.116], [0.0, 4.557, 3.116], [-2.077, 2.96, 3.116], [-4.154, 5.92, 5.193], [-2.077, 7.283, 5.193], [0.0, 5.92, 5.193], [2.077, 7.283, 5.193], [0.001, 4.516, 7.197], [-0.001, 10.436, 7.197], [-2.077, 8.84, 7.354], [2.077, 8.833, 7.333], [-0.001, 11.887, 9.166], [0.002, 5.967, 9.166], [-2.076, 7.276, 9.493], [2.078, 7.316, 9.477], [2.078, 9.044, 11.07], [0.033, 10.38, 11.201], [-0.031, 4.459, 11.201], [-2.076, 7.433, 12.264], [2.078, 4.48, 12.664], [2.078, 7.341, 12.754], [-2.076, 4.509, 12.889], [-0.07, 2.871, 12.98], [0.072, 8.791, 12.98], [0.005, 5.972, 13.042], [-0.003, 11.892, 13.042], [-2.076, 8.908, 14.574], [-2.076, 6.041, 14.753], [2.078, 5.839, 14.717], [2.078, 8.877, 14.758], [-0.005, 4.423, 14.86], [0.007, 10.343, 14.86], [-0.009, 1.511, 14.837], [0.011, 7.431, 14.837], [-0.059, 2.972, 16.867], [0.059, 8.892, 16.867], [2.078, 4.426, 16.748], [-2.076, 4.472, 16.769], [2.078, 7.36, 16.749], [-2.077, 7.489, 16.737], [-0.034, 5.935, 16.837], [0.034, 11.855, 16.838], [2.084, 5.92, 18.731], [-2.071, 5.982, 18.713], [0.001, 1.48, 18.78], [0.005, 7.4, 18.78], [0.0, 4.47, 18.78], [0.009, 10.39, 18.78], [2.082, 8.866, 18.733], [-2.071, 8.893, 18.756], [-0.009, 3.004, 20.732], [0.008, 8.923, 20.732], [2.077, 4.457, 20.728], [-2.077, 4.469, 20.695], [2.077, 7.379, 20.761], [-2.078, 7.391, 20.775], [0.0, 5.923, 20.793], [-0.001, 11.842, 20.793]]}}, {"contact_face": "(100)", "contact_strains_percent": [2.3, -2.8], "area_angstrom2": 98.4, "formula": "As53Ga53In24Ni61V24", "electron_barrier_eV": -0.31, "hole_barrier_eV": 0.83, "interface_energy_J_per_m2": 0.84, "k_mesh": [4, 2, 1], "largest_force_eV_per_angstrom": 0.1, "relaxation_settled": true, "thickest_mixed_layer_angstrom": 0.0, "contact_atoms": 109, "contact_atoms_over_3.6_angstrom_from_the_semiconductors": 64, "structure_from_the_learned_potential": {"lattice_angstrom": [[8.308, 0.0, 0.0], [0.0, 11.84, 0.0], [-2.359, 2.082, 39.683]], "species": ["Ni", "Ni", "Ni", "Ni", "Ni", "Ni", "Ni", "Ni", "Ni", "Ni", "Ni", "Ni", "Ga", "V", "Ga", "V", "Ga", "V", "V", "V", "Ga", "V", "Ga", "Ga", "Ni", "Ni", "Ni", "Ni", "Ni", "Ni", "Ni", "Ni", "Ni", "Ni", "Ni", "Ni", "As", "As", "Ga", "As", "Ga", "As", "Ga", "Ga", "As", "As", "As", "As", "In", "In", "As", "In", "In", "Ga", "Ga", "Ga", "Ga", "As", "As", "As", "As", "As", "In", "As", "In", "As", "In", "As", "In", "Ga", "As", "Ga", "As", "Ga", "As", "Ga", "As", "As", "In", "As", "In", "As", "In", "As", "In", "Ga", "As", "Ga", "As", "Ga", "As", "Ga", "As", "As", "In", "As", "In", "As", "In", "As", "In", "Ga", "As", "Ga", "As", "Ga", "As", "Ga", "As", "As", "As", "As", "As", "In", "In", "In", "In", "Ga", "Ga", "Ga", "Ga", "As", "As", "As", "As", "In", "In", "As", "As", "As", "As", "In", "In", "Ga", "As", "Ga", "As", "Ga", "Ga", "Ga", "Ni", "As", "As", "Ni", "Ni", "Ni", "Ni", "Ni", "Ni", "Ni", "Ni", "Ni", "Ni", "Ni", "Ni", "V", "Ga", "Ga", "V", "Ga", "V", "Ga", "V", "V", "V", "Ga", "Ga", "Ni", "Ni", "Ni", "Ni", "Ni", "Ni", "Ni", "Ni", "Ni", "Ni", "Ni", "Ni", "Ga", "Ga", "Ga", "Ga", "Ga", "Ga", "V", "V", "V", "V", "V", "V", "Ni", "Ni", "Ni", "Ni", "Ni", "Ni", "Ni", "Ni", "Ni", "Ni", "Ni", "Ni", "Ga", "Ga", "Ga", "Ga", "Ga", "Ga", "V", "V", "V", "V", "V", "V"], "cartesian_positions_angstrom": [[1.252, 7.475, -16.013], [7.627, 9.452, -15.997], [7.292, 5.412, -15.918], [5.674, 11.461, -15.909], [3.114, 5.516, -15.961], [3.4, 9.457, -15.953], [5.333, 7.477, -15.937], [1.476, 11.353, -15.904], [3.528, 1.586, -15.838], [1.157, 3.526, -15.848], [7.59, 1.56, -15.839], [5.417, 3.488, -15.852], [7.443, 7.462, -14.622], [5.523, 9.475, -14.552], [3.243, 7.482, -14.541], [1.415, 1.498, -14.492], [3.577, 11.415, -14.5], [5.206, 5.508, -14.501], [1.338, 9.383, -14.505], [5.582, 1.517, -14.431], [7.757, 11.344, -14.476], [1.051, 5.548, -14.462], [3.283, 3.602, -14.455], [7.452, 3.531, -14.346], [1.259, 3.485, -13.217], [5.331, 3.538, -13.192], [5.334, 7.571, -13.131], [3.569, 9.444, -13.095], [7.409, 9.303, -13.034], [5.758, 11.305, -13.014], [3.46, 1.564, -13.06], [7.094, 5.641, -13.026], [2.885, 5.639, -12.996], [7.717, 1.394, -12.981], [1.714, 11.514, -12.877], [0.795, 7.302, -12.777], [1.35, 9.416, -11.996], [5.598, 1.627, -11.77], [5.002, 5.339, -11.682], [1.444, 1.706, -11.712], [0.795, 5.186, -11.646], [3.428, 7.495, -11.638], [3.835, 11.378, -11.552], [7.707, 11.278, -11.503], [7.023, 7.482, -11.511], [4.294, 4.541, -9.408], [0.123, 4.503, -9.368], [4.108, 10.507, -9.277], [6.327, 2.896, -9.428], [2.195, 2.908, -9.376], [8.16, 10.571, -9.171], [1.978, 9.0, -9.305], [6.18, 8.862, -9.263], [4.165, 5.879, -7.296], [0.024, 5.887, -7.283], [4.156, 11.856, -7.219], [8.269, 11.916, -7.167], [2.076, 7.266, -7.343], [2.097, 1.354, -7.279], [6.217, 1.393, -7.286], [6.232, 7.219, -7.259], [0.0, 10.478, -5.193], [6.231, 8.88, -5.193], [0.0, 4.557, -5.193], [6.231, 2.96, -5.193], [4.154, 10.478, -5.193], [2.077, 8.88, -5.193], [4.154, 4.557, -5.193], [2.077, 2.96, -5.193], [0.0, 0.0, -3.116], [6.231, 7.283, -3.116], [0.0, 5.92, -3.116], [6.231, 1.363, -3.116], [4.154, 0.0, -3.116], [2.077, 7.283, -3.116], [4.154, 5.92, -3.116], [2.077, 1.363, -3.116], [0.0, 10.478, -1.038], [6.231, 8.88, -1.038], [0.0, 4.557, -1.038], [6.231, 2.96, -1.038], [4.154, 10.478, -1.038], [2.077, 8.88, -1.038], [4.154, 4.557, -1.038], [2.077, 2.96, -1.038], [0.0, 0.0, 1.038], [6.231, 7.283, 1.038], [0.0, 5.92, 1.038], [6.231, 1.363, 1.038], [4.154, 0.0, 1.038], [2.077, 7.283, 1.038], [4.154, 5.92, 1.038], [2.077, 1.363, 1.038], [0.0, 10.478, 3.116], [6.231, 8.88, 3.116], [0.0, 4.557, 3.116], [6.231, 2.96, 3.116], [4.154, 10.478, 3.116], [2.077, 8.88, 3.116], [4.154, 4.557, 3.116], [2.077, 2.96, 3.116], [0.0, 0.0, 5.193], [6.231, 7.283, 5.193], [0.0, 5.92, 5.193], [6.231, 1.363, 5.193], [4.154, 0.0, 5.193], [2.077, 7.283, 5.193], [4.154, 5.92, 5.193], [2.077, 1.363, 5.193], [4.161, 10.468, 7.262], [4.136, 4.542, 7.279], [8.294, 4.542, 7.274], [0.012, 10.476, 7.284], [6.239, 8.886, 7.244], [2.076, 8.874, 7.261], [6.221, 2.958, 7.269], [2.063, 2.956, 7.268], [4.214, 11.886, 9.266], [4.097, 5.878, 9.352], [8.269, 5.88, 9.344], [0.055, 11.864, 9.324], [6.171, 7.218, 9.292], [2.016, 7.241, 9.339], [6.292, 1.375, 9.393], [2.132, 1.368, 9.395], [6.206, 8.882, 11.244], [1.985, 8.885, 11.329], [4.007, 10.562, 11.352], [4.174, 4.573, 11.467], [0.021, 4.563, 11.455], [8.21, 10.559, 11.452], [2.08, 2.944, 11.493], [6.225, 2.944, 11.499], [3.053, 11.387, 13.558], [7.064, 7.579, 13.576], [7.541, 11.337, 13.719], [2.634, 7.711, 13.7], [4.766, 5.338, 13.748], [5.116, 9.58, 13.74], [0.61, 5.284, 13.756], [0.992, 9.551, 13.807], [5.354, 1.785, 13.811], [1.145, 1.844, 13.823], [4.852, 7.489, 14.901], [3.259, 1.548, 14.973], [5.35, 11.54, 14.996], [6.875, 5.741, 15.085], [7.402, 1.548, 15.086], [0.646, 7.421, 15.054], [2.712, 5.751, 15.072], [1.232, 11.62, 15.128], [3.151, 9.556, 15.169], [7.119, 9.395, 15.145], [5.244, 3.61, 15.283], [1.097, 3.621, 15.324], [0.963, 9.524, 16.372], [3.15, 3.636, 16.484], [7.285, 3.634, 16.486], [4.955, 5.634, 16.531], [3.252, 11.564, 16.589], [5.289, 1.624, 16.54], [7.326, 11.471, 16.529], [0.8, 5.62, 16.578], [1.18, 1.64, 16.578], [5.126, 9.519, 16.608], [2.964, 7.57, 16.6], [7.037, 7.554, 16.674], [1.062, 11.433, 17.901], [2.952, 9.548, 17.921], [5.205, 3.609, 17.937], [7.279, 9.57, 18.002], [7.383, 1.634, 17.902], [0.896, 7.653, 17.955], [1.085, 3.623, 17.952], [5.324, 11.509, 17.994], [2.925, 5.602, 17.99], [3.283, 1.716, 18.027], [7.01, 5.555, 17.992], [4.982, 7.546, 18.066], [5.326, 1.646, 19.426], [5.109, 9.546, 19.411], [5.025, 5.566, 19.448], [1.131, 1.63, 19.376], [0.976, 9.556, 19.476], [0.869, 5.624, 19.383], [7.328, 11.536, 19.465], [7.117, 7.561, 19.451], [7.281, 3.603, 19.394], [3.136, 11.504, 19.403], [2.934, 7.603, 19.468], [3.117, 3.642, 19.441], [7.426, 1.702, 20.877], [7.161, 9.524, 20.864], [7.156, 5.549, 20.851], [3.221, 1.647, 20.816], [3.075, 9.575, 20.91], [2.918, 5.616, 20.852], [1.126, 11.57, 20.904], [0.826, 7.531, 20.914], [1.038, 3.645, 20.827], [5.192, 11.504, 20.875], [4.976, 7.56, 20.862], [5.282, 3.614, 20.875], [3.153, 11.563, 22.33], [2.913, 7.552, 22.336], [3.157, 3.636, 22.297], [7.306, 11.538, 22.263], [7.042, 7.523, 22.307], [7.321, 3.632, 22.383], [5.102, 9.521, 22.294], [5.08, 5.567, 22.305], [5.291, 1.682, 22.287], [0.954, 9.556, 22.266], [0.935, 5.572, 22.354], [1.144, 1.71, 22.312]]}, "structure_relaxed_in_r2scan": {"lattice_angstrom": [[8.308, 0.0, 0.0], [0.0, 11.84, 0.0], [-2.328, 2.044, 39.643]], "species": ["Ni", "Ni", "Ni", "Ni", "Ni", "Ni", "Ni", "Ni", "Ni", "Ni", "Ni", "Ni", "Ga", "V", "Ga", "V", "Ga", "V", "V", "V", "Ga", "V", "Ga", "Ga", "Ni", "Ni", "Ni", "Ni", "Ni", "Ni", "Ni", "Ni", "Ni", "Ni", "Ni", "Ni", "As", "As", "Ga", "As", "Ga", "As", "Ga", "Ga", "As", "As", "As", "As", "In", "In", "As", "In", "In", "Ga", "Ga", "Ga", "Ga", "As", "As", "As", "As", "As", "In", "As", "In", "As", "In", "As", "In", "Ga", "As", "Ga", "As", "Ga", "As", "Ga", "As", "As", "In", "As", "In", "As", "In", "As", "In", "Ga", "As", "Ga", "As", "Ga", "As", "Ga", "As", "As", "In", "As", "In", "As", "In", "As", "In", "Ga", "As", "Ga", "As", "Ga", "As", "Ga", "As", "As", "As", "As", "As", "In", "In", "In", "In", "Ga", "Ga", "Ga", "Ga", "As", "As", "As", "As", "In", "In", "As", "As", "As", "As", "In", "In", "Ga", "As", "Ga", "As", "Ga", "Ga", "Ga", "Ni", "As", "As", "Ni", "Ni", "Ni", "Ni", "Ni", "Ni", "Ni", "Ni", "Ni", "Ni", "Ni", "Ni", "V", "Ga", "Ga", "V", "Ga", "V", "Ga", "V", "V", "V", "Ga", "Ga", "Ni", "Ni", "Ni", "Ni", "Ni", "Ni", "Ni", "Ni", "Ni", "Ni", "Ni", "Ni", "Ga", "Ga", "Ga", "Ga", "Ga", "Ga", "V", "V", "V", "V", "V", "V", "Ni", "Ni", "Ni", "Ni", "Ni", "Ni", "Ni", "Ni", "Ni", "Ni", "Ni", "Ni", "Ga", "Ga", "Ga", "Ga", "Ga", "Ga", "V", "V", "V", "V", "V", "V"], "cartesian_positions_angstrom": [[1.223, 7.509, -15.941], [7.632, 9.431, -15.904], [7.164, 5.464, -15.865], [5.807, 11.416, -15.855], [3.024, 5.493, -15.89], [3.402, 9.432, -15.886], [5.33, 7.489, -15.872], [1.616, 11.352, -15.852], [3.524, 1.567, -15.824], [1.17, 3.464, -15.822], [7.643, 1.546, -15.854], [5.366, 3.456, -15.806], [7.434, 7.464, -14.561], [5.548, 9.469, -14.447], [3.218, 7.456, -14.51], [1.462, 1.471, -14.445], [3.659, 11.416, -14.473], [5.156, 5.486, -14.439], [1.363, 9.41, -14.459], [5.617, 1.487, -14.427], [7.851, 11.38, -14.447], [1.004, 5.507, -14.442], [3.266, 3.551, -14.425], [7.427, 3.526, -14.39], [1.201, 3.475, -13.225], [5.344, 3.491, -13.192], [5.285, 7.519, -13.107], [3.533, 9.437, -13.09], [7.499, 9.332, -13.012], [5.843, 11.339, -12.982], [3.514, 1.54, -13.004], [7.103, 5.605, -13.034], [2.89, 5.567, -13.037], [7.682, 1.473, -12.959], [1.786, 11.496, -12.785], [0.903, 7.319, -12.791], [1.383, 9.432, -11.901], [5.595, 1.648, -11.722], [4.982, 5.272, -11.697], [1.443, 1.689, -11.72], [0.791, 5.185, -11.666], [3.362, 7.427, -11.672], [3.918, 11.351, -11.558], [7.796, 11.334, -11.519], [7.028, 7.478, -11.563], [4.306, 4.537, -9.398], [0.146, 4.518, -9.364], [4.093, 10.461, -9.268], [6.353, 2.897, -9.436], [2.204, 2.889, -9.412], [8.043, 10.589, -9.152], [1.882, 9.085, -9.236], [6.142, 8.782, -9.332], [4.172, 5.883, -7.305], [0.031, 5.89, -7.29], [4.171, 11.852, -7.238], [8.266, 11.934, -7.164], [2.079, 7.276, -7.334], [2.102, 1.357, -7.282], [6.214, 1.412, -7.274], [6.24, 7.223, -7.251], [0.0, 10.478, -5.193], [6.231, 8.88, -5.193], [0.0, 4.557, -5.193], [6.231, 2.96, -5.193], [4.154, 10.478, -5.193], [2.077, 8.88, -5.193], [4.154, 4.557, -5.193], [2.077, 2.96, -5.193], [0.0, 0.0, -3.116], [6.231, 7.283, -3.116], [0.0, 5.92, -3.116], [6.231, 1.363, -3.116], [4.154, 0.0, -3.116], [2.077, 7.283, -3.116], [4.154, 5.92, -3.116], [2.077, 1.363, -3.116], [0.0, 10.478, -1.038], [6.231, 8.88, -1.038], [0.0, 4.557, -1.038], [6.231, 2.96, -1.038], [4.154, 10.478, -1.038], [2.077, 8.88, -1.038], [4.154, 4.557, -1.038], [2.077, 2.96, -1.038], [0.0, 0.0, 1.038], [6.231, 7.283, 1.038], [0.0, 5.92, 1.038], [6.231, 1.363, 1.038], [4.154, 0.0, 1.038], [2.077, 7.283, 1.038], [4.154, 5.92, 1.038], [2.077, 1.363, 1.038], [0.0, 10.478, 3.116], [6.231, 8.88, 3.116], [0.0, 4.557, 3.116], [6.231, 2.96, 3.116], [4.154, 10.478, 3.116], [2.077, 8.88, 3.116], [4.154, 4.557, 3.116], [2.077, 2.96, 3.116], [0.0, 0.0, 5.193], [6.231, 7.283, 5.193], [0.0, 5.92, 5.193], [6.231, 1.363, 5.193], [4.154, 0.0, 5.193], [2.077, 7.283, 5.193], [4.154, 5.92, 5.193], [2.077, 1.363, 5.193], [4.122, 10.475, 7.232], [4.104, 4.571, 7.273], [8.217, 4.61, 7.28], [-0.027, 10.481, 7.271], [6.205, 8.874, 7.286], [2.041, 8.873, 7.283], [6.184, 2.97, 7.277], [1.988, 3.042, 7.223], [4.029, 11.987, 9.169], [4.093, 5.899, 9.381], [8.22, 5.924, 9.407], [-0.023, 11.892, 9.31], [6.125, 7.296, 9.391], [1.99, 7.246, 9.362], [6.188, 1.377, 9.359], [1.989, 1.491, 9.309], [5.853, 9.043, 11.311], [1.851, 8.921, 11.341], [3.764, 10.686, 11.17], [4.176, 4.585, 11.489], [0.012, 4.574, 11.49], [8.025, 10.53, 11.369], [2.074, 2.95, 11.494], [6.212, 2.926, 11.484], [3.206, 11.338, 13.538], [7.204, 7.591, 13.707], [7.593, 11.321, 13.675], [2.677, 7.642, 13.738], [4.848, 5.263, 13.8], [5.244, 9.408, 13.823], [0.648, 5.236, 13.815], [0.976, 9.399, 13.814], [5.426, 1.751, 13.784], [1.275, 1.774, 13.809], [4.769, 7.39, 15.028], [3.364, 1.474, 14.951], [5.411, 11.488, 14.926], [6.958, 5.664, 15.154], [7.502, 1.515, 14.996], [0.741, 7.358, 15.164], [2.803, 5.65, 15.133], [1.294, 11.511, 15.077], [3.184, 9.518, 15.146], [7.242, 9.482, 15.241], [5.366, 3.538, 15.302], [1.205, 3.551, 15.333], [1.03, 9.497, 16.418], [3.255, 3.53, 16.482], [7.397, 3.527, 16.503], [4.981, 5.541, 16.526], [3.294, 11.514, 16.563], [5.395, 1.55, 16.531], [7.374, 11.518, 16.561], [0.833, 5.53, 16.57], [1.248, 1.563, 16.539], [5.169, 9.516, 16.559], [2.864, 7.534, 16.62], [6.98, 7.536, 16.624], [1.134, 11.391, 17.893], [3.066, 9.52, 17.936], [5.32, 3.553, 17.913], [7.331, 9.536, 17.937], [7.512, 1.61, 18.02], [0.767, 7.562, 17.941], [1.213, 3.545, 17.94], [5.304, 11.433, 18.01], [2.93, 5.54, 17.978], [3.39, 1.624, 18.01], [7.042, 5.539, 17.926], [4.883, 7.515, 17.964], [5.426, 1.61, 19.43], [5.16, 9.454, 19.413], [5.06, 5.552, 19.421], [1.273, 1.565, 19.384], [1.008, 9.485, 19.438], [0.875, 5.579, 19.387], [7.369, 11.461, 19.451], [7.076, 7.518, 19.423], [7.352, 3.606, 19.394], [3.199, 11.45, 19.43], [2.909, 7.535, 19.445], [3.219, 3.58, 19.413], [7.581, 1.657, 20.821], [7.216, 9.485, 20.885], [7.144, 5.541, 20.889], [3.367, 1.608, 20.831], [3.092, 9.514, 20.906], [2.946, 5.554, 20.831], [1.148, 11.471, 20.888], [0.723, 7.502, 20.914], [1.15, 3.594, 20.806], [5.224, 11.435, 20.834], [4.885, 7.51, 20.903], [5.349, 3.595, 20.882], [3.194, 11.508, 22.334], [2.844, 7.505, 22.343], [3.219, 3.575, 22.303], [7.341, 11.512, 22.26], [6.985, 7.5, 22.344], [7.399, 3.56, 22.342], [5.113, 9.493, 22.294], [5.083, 5.539, 22.329], [5.407, 1.613, 22.274], [0.958, 9.502, 22.295], [0.951, 5.527, 22.334], [1.249, 1.637, 22.299]]}}, {"contact_face": "(110)", "contact_strains_percent": [3.1, 2.3], "area_angstrom2": 73.8, "formula": "As36Ga39In18Ni42V20", "electron_barrier_eV": -0.28, "hole_barrier_eV": 0.8, "interface_energy_J_per_m2": 0.92, "rough_electron_barriers_at_the_semiconductors_upper_and_lower_faces_from_the_field_in_its_middle_eV": [-0.14, -0.42], "k_mesh": [4, 4, 1], "largest_force_eV_per_angstrom": 0.093, "relaxation_settled": true, "thickest_mixed_layer_angstrom": 0.0, "contact_atoms": 83, "contact_atoms_over_3.6_angstrom_from_the_semiconductors": 57, "structure_from_the_learned_potential": {"lattice_angstrom": [[4.154, 5.92, 0.0], [-8.308, 5.92, 0.0], [1.472, 0.116, 38.78]], "species": ["Ni", "Ni", "V", "Ni", "Ga", "V", "Ni", "Ga", "Ni", "Ga", "V", "Ni", "Ni", "Ni", "Ga", "V", "Ga", "Ni", "Ga", "Ni", "V", "Ni", "V", "Ni", "As", "As", "Ga", "As", "Ga", "Ga", "As", "As", "As", "In", "In", "In", "Ga", "Ga", "Ga", "As", "As", "As", "As", "In", "As", "In", "As", "In", "Ga", "As", "Ga", "As", "Ga", "As", "As", "In", "As", "In", "As", "In", "Ga", "As", "Ga", "As", "Ga", "As", "As", "In", "As", "In", "As", "In", "Ga", "As", "Ga", "As", "Ga", "As", "As", "As", "As", "In", "In", "In", "Ga", "As", "Ga", "Ga", "As", "As", "In", "As", "In", "As", "As", "In", "V", "Ni", "Ni", "Ni", "Ga", "Ga", "V", "Ni", "Ni", "Ga", "Ni", "Ni", "Ga", "Ni", "Ga", "Ni", "V", "V", "Ni", "V", "Ga", "Ni", "Ni", "V", "V", "V", "Ni", "Ni", "Ni", "Ni", "Ni", "Ni", "Ga", "Ga", "Ga", "V", "V", "V", "Ni", "Ni", "Ni", "Ni", "Ni", "Ni", "Ga", "Ga", "Ga", "V", "V", "V", "Ni", "Ni", "Ni", "Ni", "Ni", "Ni", "Ga", "Ga", "Ga"], "cartesian_positions_angstrom": [[-0.476, 3.664, -15.652], [-7.31, 5.679, -15.63], [-2.443, 5.229, -15.502], [-4.75, 6.6, -15.515], [-6.774, 8.07, -15.524], [-3.753, 9.086, -15.451], [-3.188, 2.791, -15.479], [-5.338, 4.167, -15.473], [2.322, 4.582, -15.405], [0.308, 6.142, -15.37], [-1.136, 1.207, -15.306], [-1.684, 7.642, -15.255], [-3.875, 4.656, -13.709], [-5.248, 8.6, -13.742], [-4.397, 10.906, -13.62], [0.812, 3.868, -13.573], [-1.745, 3.434, -13.515], [-1.233, 5.874, -13.44], [-3.431, 7.056, -13.498], [1.716, 6.073, -13.399], [-6.134, 6.188, -13.404], [-2.286, 9.38, -13.325], [-0.07, 8.146, -13.301], [-0.317, 1.436, -12.891], [-6.654, 8.212, -11.893], [1.805, 7.66, -11.682], [-4.869, 4.89, -11.64], [-1.796, 7.584, -11.665], [0.177, 5.433, -11.588], [-3.305, 11.486, -11.39], [-4.074, 10.459, -9.325], [-4.179, 4.502, -9.322], [-0.002, 4.643, -9.286], [-6.245, 8.965, -9.387], [-2.052, 3.002, -9.339], [-2.052, 8.761, -9.245], [-4.205, 5.908, -7.256], [-4.122, 11.853, -7.249], [0.016, 5.953, -7.206], [-6.224, 7.324, -7.341], [2.106, 7.284, -7.303], [-2.104, 7.202, -7.212], [-4.154, 4.557, -5.193], [-2.077, 8.88, -5.193], [-4.154, 10.478, -5.193], [-6.231, 8.88, -5.193], [0.0, 4.557, -5.193], [-2.077, 2.96, -5.193], [-4.154, 5.92, -3.116], [-2.077, 7.283, -3.116], [-8.308, 5.92, -3.116], [-6.231, 7.283, -3.116], [0.0, 5.92, -3.116], [2.077, 7.283, -3.116], [-4.154, 4.557, -1.038], [-2.077, 8.88, -1.038], [-4.154, 10.478, -1.038], [-6.231, 8.88, -1.038], [0.0, 4.557, -1.038], [-2.077, 2.96, -1.038], [-4.154, 5.92, 1.038], [-2.077, 7.283, 1.038], [-8.308, 5.92, 1.038], [-6.231, 7.283, 1.038], [0.0, 5.92, 1.038], [2.077, 7.283, 1.038], [-4.154, 4.557, 3.116], [-2.077, 8.88, 3.116], [-4.154, 10.478, 3.116], [-6.231, 8.88, 3.116], [0.0, 4.557, 3.116], [-2.077, 2.96, 3.116], [-4.154, 5.92, 5.193], [-2.077, 7.283, 5.193], [-8.308, 5.92, 5.193], [-6.231, 7.283, 5.193], [0.0, 5.92, 5.193], [2.077, 7.283, 5.193], [-4.134, 4.462, 7.201], [-0.022, 4.557, 7.284], [-4.162, 10.509, 7.29], [-6.233, 8.943, 7.209], [-2.105, 8.866, 7.274], [-2.064, 2.883, 7.35], [-4.116, 5.812, 9.208], [-6.2, 7.185, 9.172], [4.003, 6.078, 9.264], [0.153, 5.944, 9.315], [-2.044, 7.198, 9.336], [2.023, 7.504, 9.652], [-2.259, 8.878, 11.314], [-4.308, 10.857, 11.476], [-5.684, 8.172, 11.441], [0.476, 4.532, 11.462], [-4.074, 4.918, 11.6], [1.337, 7.946, 12.569], [2.258, 4.416, 13.178], [-0.82, 9.479, 13.344], [-2.423, 4.672, 13.384], [3.527, 6.541, 13.366], [-0.34, 3.161, 13.446], [-2.72, 11.184, 13.502], [-4.442, 6.324, 13.502], [0.13, 5.745, 13.429], [-3.924, 8.729, 13.44], [-1.904, 7.15, 13.544], [-6.529, 7.733, 13.742], [-4.462, 10.668, 15.176], [1.78, 6.247, 15.218], [-0.256, 7.714, 15.266], [-3.858, 4.328, 15.4], [1.095, 3.826, 15.367], [-2.378, 9.224, 15.36], [-1.1, 5.281, 15.378], [-1.817, 2.863, 15.421], [0.274, 1.351, 15.45], [-5.12, 8.336, 15.535], [-5.799, 5.952, 15.582], [-3.188, 6.74, 15.613], [2.434, 4.355, 17.348], [0.94, 8.316, 17.311], [-4.496, 6.336, 17.537], [-3.705, 8.788, 17.446], [2.935, 6.903, 17.325], [-2.421, 4.87, 17.402], [-1.18, 9.882, 17.374], [-6.604, 7.804, 17.45], [0.411, 5.825, 17.273], [-0.351, 3.384, 17.353], [-1.633, 7.329, 17.366], [-3.258, 11.272, 17.306], [-0.977, 5.315, 19.342], [-2.404, 9.251, 19.387], [0.238, 1.353, 19.321], [1.122, 3.79, 19.331], [-0.319, 7.775, 19.426], [-6.054, 5.801, 19.341], [-4.498, 10.675, 19.325], [-1.856, 2.853, 19.264], [-2.941, 6.802, 19.411], [-3.847, 4.352, 19.339], [-5.158, 8.239, 19.414], [1.743, 6.284, 19.36], [-4.518, 6.3, 21.235], [2.462, 4.286, 21.324], [1.04, 8.268, 21.375], [-2.458, 4.855, 21.333], [-3.713, 8.711, 21.417], [3.117, 6.825, 21.439], [0.458, 5.761, 21.355], [-1.061, 9.802, 21.298], [-6.744, 7.713, 21.303], [-3.201, 11.192, 21.358], [-0.426, 3.338, 21.227], [-1.631, 7.275, 21.456]]}, "structure_relaxed_in_r2scan": {"lattice_angstrom": [[4.154, 5.92, 0.0], [-8.308, 5.92, 0.0], [1.469, 0.172, 38.784]], "species": ["Ni", "Ni", "V", "Ni", "Ga", "V", "Ni", "Ga", "Ni", "Ga", "V", "Ni", "Ni", "Ni", "Ga", "V", "Ga", "Ni", "Ga", "Ni", "V", "Ni", "V", "Ni", "As", "As", "Ga", "As", "Ga", "Ga", "As", "As", "As", "In", "In", "In", "Ga", "Ga", "Ga", "As", "As", "As", "As", "In", "As", "In", "As", "In", "Ga", "As", "Ga", "As", "Ga", "As", "As", "In", "As", "In", "As", "In", "Ga", "As", "Ga", "As", "Ga", "As", "As", "In", "As", "In", "As", "In", "Ga", "As", "Ga", "As", "Ga", "As", "As", "As", "As", "In", "In", "In", "Ga", "As", "Ga", "Ga", "As", "As", "In", "As", "In", "As", "As", "In", "V", "Ni", "Ni", "Ni", "Ga", "Ga", "V", "Ni", "Ni", "Ga", "Ni", "Ni", "Ga", "Ni", "Ga", "Ni", "V", "V", "Ni", "V", "Ga", "Ni", "Ni", "V", "V", "V", "Ni", "Ni", "Ni", "Ni", "Ni", "Ni", "Ga", "Ga", "Ga", "V", "V", "V", "Ni", "Ni", "Ni", "Ni", "Ni", "Ni", "Ga", "Ga", "Ga", "V", "V", "V", "Ni", "Ni", "Ni", "Ni", "Ni", "Ni", "Ga", "Ga", "Ga"], "cartesian_positions_angstrom": [[-0.535, 3.668, -15.676], [-7.368, 5.677, -15.631], [-2.452, 5.231, -15.463], [-4.754, 6.618, -15.46], [-6.786, 8.064, -15.543], [-3.744, 9.084, -15.434], [-3.189, 2.854, -15.499], [-5.349, 4.183, -15.51], [2.36, 4.565, -15.401], [0.312, 6.121, -15.364], [-1.15, 1.219, -15.237], [-1.636, 7.638, -15.26], [-3.965, 4.717, -13.696], [-5.24, 8.589, -13.743], [-4.406, 10.888, -13.6], [0.789, 3.803, -13.578], [-1.792, 3.479, -13.49], [-1.211, 5.882, -13.416], [-3.379, 7.088, -13.49], [1.72, 6.057, -13.421], [-6.176, 6.231, -13.402], [-2.246, 9.393, -13.351], [-0.087, 8.149, -13.317], [-0.304, 1.466, -12.872], [-6.613, 8.227, -11.883], [1.791, 7.656, -11.706], [-4.899, 4.938, -11.618], [-1.804, 7.609, -11.653], [0.253, 5.361, -11.605], [-3.325, 11.52, -11.368], [-4.066, 10.458, -9.301], [-4.175, 4.499, -9.315], [-0.003, 4.635, -9.283], [-6.237, 8.957, -9.394], [-2.046, 2.978, -9.383], [-2.043, 8.739, -9.255], [-4.208, 5.901, -7.273], [-4.121, 11.852, -7.255], [0.022, 5.95, -7.224], [-6.224, 7.324, -7.321], [2.108, 7.292, -7.297], [-2.104, 7.199, -7.194], [-4.154, 4.557, -5.193], [-2.077, 8.88, -5.193], [-4.154, 10.478, -5.193], [-6.231, 8.88, -5.193], [0.0, 4.557, -5.193], [-2.077, 2.96, -5.193], [-4.154, 5.92, -3.116], [-2.077, 7.283, -3.116], [-8.308, 5.92, -3.116], [-6.231, 7.283, -3.116], [0.0, 5.92, -3.116], [2.077, 7.283, -3.116], [-4.154, 4.557, -1.038], [-2.077, 8.88, -1.038], [-4.154, 10.478, -1.038], [-6.231, 8.88, -1.038], [0.0, 4.557, -1.038], [-2.077, 2.96, -1.038], [-4.154, 5.92, 1.038], [-2.077, 7.283, 1.038], [-8.308, 5.92, 1.038], [-6.231, 7.283, 1.038], [0.0, 5.92, 1.038], [2.077, 7.283, 1.038], [-4.154, 4.557, 3.116], [-2.077, 8.88, 3.116], [-4.154, 10.478, 3.116], [-6.231, 8.88, 3.116], [0.0, 4.557, 3.116], [-2.077, 2.96, 3.116], [-4.154, 5.92, 5.193], [-2.077, 7.283, 5.193], [-8.308, 5.92, 5.193], [-6.231, 7.283, 5.193], [0.0, 5.92, 5.193], [2.077, 7.283, 5.193], [-4.133, 4.468, 7.191], [-0.024, 4.56, 7.267], [-4.16, 10.512, 7.275], [-6.231, 8.935, 7.228], [-2.102, 8.859, 7.291], [-2.064, 2.881, 7.358], [-4.109, 5.809, 9.23], [-6.209, 7.155, 9.154], [3.974, 6.073, 9.28], [0.159, 5.942, 9.33], [-2.043, 7.198, 9.331], [2.015, 7.526, 9.644], [-2.222, 8.921, 11.302], [-4.247, 10.806, 11.442], [-5.728, 8.194, 11.418], [0.472, 4.479, 11.423], [-4.062, 4.89, 11.598], [1.303, 7.936, 12.649], [2.297, 4.446, 13.197], [-0.804, 9.483, 13.348], [-2.431, 4.693, 13.393], [3.544, 6.527, 13.365], [-0.362, 3.143, 13.42], [-2.73, 11.167, 13.528], [-4.474, 6.328, 13.513], [0.12, 5.681, 13.404], [-3.952, 8.697, 13.395], [-1.899, 7.153, 13.509], [-6.519, 7.737, 13.724], [-4.457, 10.66, 15.172], [1.783, 6.255, 15.2], [-0.289, 7.687, 15.266], [-3.873, 4.349, 15.418], [1.068, 3.819, 15.326], [-2.362, 9.231, 15.35], [-1.103, 5.295, 15.367], [-1.791, 2.908, 15.471], [0.264, 1.377, 15.445], [-5.126, 8.345, 15.52], [-5.832, 5.989, 15.623], [-3.158, 6.76, 15.589], [2.406, 4.381, 17.332], [0.916, 8.347, 17.311], [-4.468, 6.349, 17.518], [-3.722, 8.844, 17.404], [2.881, 6.966, 17.311], [-2.4, 4.871, 17.411], [-1.257, 9.967, 17.374], [-6.561, 7.838, 17.48], [0.396, 5.899, 17.24], [-0.313, 3.412, 17.382], [-1.65, 7.367, 17.38], [-3.322, 11.329, 17.322], [-0.95, 5.301, 19.329], [-2.406, 9.236, 19.378], [0.229, 1.351, 19.312], [1.226, 3.702, 19.35], [-0.303, 7.734, 19.445], [-6.051, 5.778, 19.335], [-4.522, 10.625, 19.348], [-1.896, 2.854, 19.275], [-2.892, 6.752, 19.45], [-3.867, 4.346, 19.331], [-5.092, 8.195, 19.43], [1.748, 6.257, 19.357], [-4.494, 6.303, 21.279], [2.444, 4.297, 21.369], [1.05, 8.277, 21.397], [-2.419, 4.844, 21.29], [-3.684, 8.719, 21.428], [3.121, 6.792, 21.434], [0.441, 5.784, 21.354], [-1.082, 9.815, 21.28], [-6.738, 7.695, 21.286], [-3.206, 11.192, 21.344], [-0.417, 3.319, 21.198], [-1.627, 7.292, 21.487]]}}], "notes_on_the_results": {"notes": ["at electron barriers under 0.17 eV the Fermi level is inside r²SCAN's own conduction band, whose electrons may hold the barrier up", "the search could add or remove atoms at the chemical potentials given, as if from a reservoir, and the interface energy includes what that gained; had the two crystals been their only source, with pure elements left over or the alloy's proportions shifted, the same cells would give 1.04 J/m², or less if those elements reacted in turn", "the calculated gap is 0.2 to 0.4 eV narrower than the measured one"]}, "run_times": ["structure search with the learned potential PET-MAD, 4 runs (103 to 215 atoms): 549 to 1,371 s each on 16 vCPUs (AMD EPYC, Intel Xeon).", "r²SCAN relaxation in our DFT code, 2 runs (215 atoms): 558 to 785 s each on 60 vCPUs (AMD EPYC, Intel Xeon).", "r²SCAN single point in our DFT code (215 atoms): 1,594 s on 60 vCPUs (AMD EPYC).", "r²SCAN relaxation in our DFT code, 2 runs (103 to 155 atoms): 140 to 342 s each on 16 vCPUs (AMD EPYC).", "r²SCAN single point in our DFT code (103 atoms): 190 s on 16 vCPUs (AMD EPYC).", "r²SCAN single point in our DFT code, 2 runs (155 to 215 atoms): 248 to 265 s each on 60 vCPUs (AMD EPYC, Intel Xeon)."]}